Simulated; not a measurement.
{"formula": "FeB4", "space_group": "Pnnm", "property": "phonon-limited electrical resistivity", "method": {"name": "An attempt at harmonic phonons and their coupling to the electrons by linear response in r²SCAN, without spin–orbit coupling, and then at the Boltzmann equation, whose result our own script scales to the converged plasma energy", "program": "dft", "known_error": "In our tests it gave 0.35 to 1.6 times the measured resistivities of 37 compounds, and typically 0.85 times."}, "notes": ["The DFT code relaxed the crystal again in r²SCAN, where its volume is the same. Linear response gave its harmonic phonons and their coupling to the electrons, on a mesh that stands for a supercell 12 Å wide. The electrons' smearing of 0.4 eV, with which the phonons were calculated, can hide a weak charge-density wave. For the sums over the Fermi surface, the phonons and their coupling were interpolated onto a much denser mesh.", "The remaining notes are on the crystal's structure and ground state.", "The measured crystal that matches it was made under high pressure, and may be only metastable at normal pressure.", "r²SCAN puts the magnetic metals Cr, Fe and Co too low in energy beside many of their compounds, so one that has been made can seem unstable, most of all where that element is among its competing phases."], "caution": "Some of these results are doubtful; see the notes after them.", "structure": {"cell": {"a": 4.516, "b": 5.251, "c": 2.997}, "sites": [["Fe", "2a", 0, 0, 0], ["B", "4g", 0.1618, 0.3731, 0], ["B", "4g", 0.2478, 0.6874, 0]], "relaxed_in": "r²SCAN", "starting_structure": "a measured one from the Crystallography Open Database"}, "values": {"resistivity_300K_microohm_cm": null}, "ground_state": {"method": "r²SCAN", "program": "dft", "energy_above_hull_meV_per_atom": 14, "magnetic_order": "ferromagnetic", "kind_of_order_is_decided_in_this_method": false}, "notes_on_the_results": {"notes": ["No value is given. The ground state has moments, which a run in PBEsol didn't keep, and this calculation is of the crystal without them.", "The run's numbers follow all the same. They may be far off.", "By the Boltzmann equation, phonons give a perfect crystal 105 μΩ cm at 300 K, as the inverse of its mean conductivity. It is 89.7 along a, 80.5 along b and 197 along c.", "Carriers, in r²SCAN: a plasma energy of 2.69 eV, 0.36 states per eV per atom at the Fermi level, and a root mean square speed of 0.23 × 10⁶ m/s. The plasma energy is a root mean square over directions. It is 2.91 along a, 3.06 along b and 1.98 along c. The density of states is averaged over much less than 0.1 eV, and a mean over that range differs from it.", "Scattering: λ = 1.17, and λ_tr = 0.98 with each collision counted by how much it turns the current. Half of λ_tr comes from phonons under 35.9 meV. The lifetime, by Drude's formula, is 6.44 fs.", "In μΩ cm, the resistivity is 1207 λ_tr over the square of the plasma energy in eV, times 0.76 for how fully 300 K excites the phonons, and times 0.84 for the rest: the current favours the states that scatter least, and the bands change within kT of the Fermi level. With only the temperature and the phonons' excitation changed, as in Ziman's formula, it rises by 0.487% per K at 300 K, and falls to 4.89 μΩ cm at 77 K, where that formula errs high. Half of the resistivity at 77 K comes from phonons under 28.6 meV.", "The mean free path, weighted by the current, is 3.92 nm. A square wire 8 nm wide along b, the best of three directions at right angles, would have 108 μΩ cm, if its walls scatter every electron diffusely. Wires in other directions may differ: in our two tests on cubic metals, they gave up to 7% more in NiAl, and about twice as much in ReO₃.", "By Drude's formula, the resistivity is scaled from the plasma energy on the Fermi surface's mesh to the converged one. The mean free path isn't scaled, and its change with the mesh isn't given. With an eighth of the points on the mesh for the Fermi surface, the resistivity comes out 2% lower, and changes by up to 2% along single directions, and the wire's differs by 1%. The density of states on the mesh for the Fermi surface is 4% below the converged one, so λ is probably about as much too low. The figure that is given for the states at the Fermi level is the converged one, and not the mesh's. The phonons' own mesh wasn't refined. At q = (0.5, 0, 0), q = (0.5, 0, 0.5), q = (0.5, 0.5, 0) and q = (0.5, 0.5, 0.5) in the reciprocal axes of the cell that is given, where a distortion would double the primitive cell, the phonons are merely interpolated, so an instability there could be missed.", "The remaining notes are on the crystal's structure and ground state.", "The magnetic order is undecided, since the lowest states are too close to rank with confidence. DFT often gives a metal weak moments that the real one lacks, so this one's may not be real."]}, "run_times": {"this_property": ["r²SCAN single point, 2 runs (10 atoms): 6 s (144 k-points) and 19 s (1,232 k-points) on 4 vCPUs.", "r²SCAN relaxation (10 atoms, 540 k-points, 6 steps): 12 s on 4 vCPUs (Intel Xeon 6975P-C).", "r²SCAN DFPT electron–phonon coupling with its ground state, Boltzmann resistivity and Eliashberg equations (10 atoms, 648 k-points, 24-point q-mesh, 12,288-point fine k- and q-mesh): 18 min on 60 vCPUs (Intel Xeon).", "Together these used 18 vCPU-hours."]}}